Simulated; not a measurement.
{"formula": "TiCuGa", "space_group": "Immm", "property": "orbital make-up of the electronic states", "method": {"name": "r²SCAN, with Löwdin's projections of the states", "program": "our DFT code", "known_error": "In our tests on 61 crystals, our DFT code and VASP agreed within 0.05 eV on a centre and 1 point on a share nine times in ten, but another choice of orbitals often changes a share by 10 to 60% of itself, and typically moves a centre by 0.1 eV, or by 0.3 for an early metal's d and 0.7 for a metal's p."}, "notes": ["Our DFT code projects the states on free atoms' orbitals, made orthogonal by Löwdin's method, and our own script averages over energy, so counts and shares are approximate.", "A shell's centre is the mean energy of the middle 80% of its filled states, over all its element's atoms, and its marks are the means around their 10% and 90% points. Its count includes its share of the bonds, so a formally empty shell has one too.", "Energies are from the Fermi level, and states are counted down to −12 eV, or −17 for Ti 3d, Ga 4s and Ga 4p. A shell may have gaps between its marks, so its centre is a mean and needn't be a level. Weight in a distant band can pull a mark far out, and the centre too.", "Densities of states are of both spins, and are converged to about 5%, except beside narrow peaks and in dips. Those at the Fermi level are averaged over about 0.1 eV, so beside a steep edge they take in its tail.", "The rest of the states lies in shells that aren't named, such as most elements' outer s, or in no orbital, as between the atoms. Most metals' empty p shells aren't projected on, so their neighbours' counts and shares take in part of that weight.", "The remaining notes are on the crystal's structure and ground state.", "r²SCAN can give a metal moments that are too large, or that the real one lacks, and can choose the wrong order."], "caution": "The crystal's structure or ground state is in some doubt; see the notes after the results.", "structure": {"cell": {"a": 4.138, "b": 5.731, "c": 7.279}, "sites": [["Ti", "4g", 0, 0.2559, 0], ["Cu", "4i", 0, 0, 0.3351], ["Ga", "4j", 0.5, 0, 0.1705]], "relaxed_in": "r²SCAN", "starting_structure": "a calculated one from the Alexandria database"}, "values": {"filled_shells": {"Ti 3d": {"electrons_per_atom": 2.9, "centre_eV": -1.79, "lower_mark_eV": -5.0, "upper_mark_eV": -0.3}, "Cu 3d": {"electrons_per_atom": 9.6, "centre_eV": -3.55, "lower_mark_eV": -4.4, "upper_mark_eV": -2.5}, "Ga 4s": {"electrons_per_atom": 1.2, "centre_eV": -7.15, "lower_mark_eV": -9.4, "upper_mark_eV": -2.6}, "Ga 4p": {"electrons_per_atom": 2.7, "centre_eV": -3.25, "lower_mark_eV": -6.9, "upper_mark_eV": -0.8}}, "states_at_the_fermi_level_per_eV_per_atom": 0.56, "mean_states_per_eV_per_atom_in_ranges_from_the_fermi_level": {"−1.5 to 0 eV": 0.61, "−0.3 to 0 eV": 0.47, "0 to 0.3 eV": 0.61, "0 to 1.5 eV": 0.79}, "shares_at_the_fermi_level_percent": {"Ti 3d": 69, "Ga 4p": 13, "Cu 3d": 9, "Ga 4s": 1, "the rest": 8}, "states_at_the_fermi_level_per_eV_per_atom_of_its_element": {"Ti 3d": 1.17, "Cu 3d": 0.15, "Ga 4s": 0.012, "Ga 4p": 0.22}}, "ground_state": {"method": "r²SCAN", "program": "our DFT code", "energy_above_hull_meV_per_atom": 37, "magnetic_order": "antiferromagnetic"}, "notes_on_the_results": {"notes": ["Within 1.5 eV of the Fermi level the density of states, per eV and atom and averaged over about 0.1 eV, is highest (1.26) at +1.15 eV. Within 1.5 eV of the Fermi level it is lowest (0.44) at −0.20 eV.", "The remaining notes are on the crystal's structure and ground state.", "The crystal lies 37 meV per atom above another structure of this formula, one built by analogy with a form of HfCuGa, in space group P6_3/mmc."]}, "run_times": {"this_property": ["Our DFT code, r²SCAN single point with density of states (12 atoms, 8×8×8 k-mesh, 15×15×15 k-mesh for the density of states, spin-polarised): 2.3 min on 16 vCPUs (Intel Xeon)."]}}